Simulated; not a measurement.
{"formula": "K2SrCdSb2", "space_group": "Pmc2_1", "property": "electronic permittivity and Born charges", "method": {"name": "HSE06 perturbation theory, with the ions held, on the structure from r²SCAN+rVV10", "program": "dft", "known_error": "In our tests of HSE06 on 19 crystals without moments, the electronic permittivity was typically 2% from the measured one, and at worst 35% too low."}, "notes": ["The structure's stability wasn't tested in HSE06.", "The values leave out spin–orbit coupling.", "The remaining notes are on the crystal's structure and ground state.", "Without spin–orbit coupling, a narrow gap in r²SCAN+rVV10 of a compound of Sb, Te, Hg or Tl can be too wide as well as too narrow.", "With spin–orbit coupling a gap in r²SCAN+rVV10 is usually too narrow, so it needn't be nearer the real one than the gap without."], "caution": "Some of these results are doubtful; see the notes after them.", "values": {"electronic_permittivity": null, "refractive_index": null, "principal_refractive_indices": null, "birefringence": null, "reflectance_below_the_gap": null, "electronic_polarisability_Å3_per_formula_unit": null, "electronic_permittivity_tensor": null, "born_charges_e": null}, "structure": {"cell": {"a": 4.942, "b": 9.827, "c": 8.185}, "sites": [["K", "2a", 0, 0.1616, 0], ["K", "2b", 0.5, 0.0761, 0.3141], ["Sr", "2a", 0, 0.4544, 0.343], ["Cd", "2b", 0.5, 0.3241, 0.6884], ["Sb", "2a", 0, 0.1844, 0.5904], ["Sb", "2b", 0.5, 0.3898, 0.0576]], "relaxed_in": "r²SCAN+rVV10", "starting_structure": "a calculated one from the Materials Project"}, "ground_state": {"method": "r²SCAN+rVV10", "program": "dft", "energy_above_hull_meV_per_atom": 0, "magnetic_order": "none"}, "notes_on_the_results": {"notes": ["Those differ slightly, which adds to the error of any difference between the runs, and can by itself fail a check.", "The numbers that follow are only as calculated, and are too unsure to count as results. The response to a field didn't converge with the k-points of our usual mesh, and no finer one was run.", "Electronic permittivity ε∞, with the ions held: 8.68 along a, 7.00 along b and 8.54 along c, with a mean of 8.07. Well below the gap and above the vibrations, the mean gives a refractive index of 2.842, and the birefringence is 0.302.", "Born charges in e, as means over directions: K1 +0.90 (principal values +0.69, +0.82 and +1.20), K2 +1.23 (principal values +0.97, +1.05 and +1.67), Sr +1.95 (principal values +1.09, +2.31 and +2.44), Cd +1.86 (principal values +1.30, +1.92 and +2.35), Sb1 −2.98 (principal values −3.59, −2.77 and −2.58), Sb2 −2.96 (principal values −3.69, −2.81 and −2.37).", "Where the gap without exact exchange is narrow or closed, as it is here, HSE06's electronic permittivity can be far off."]}, "run_times": {"this_property": ["HSE06 single point (12 atoms, 24 k-points): 33 s on 16 vCPUs (Intel Xeon).", "HSE06 DFPT permittivity and Born charges with their ground state (12 atoms, 24 k-points): 20 min on 32 vCPUs (Intel Xeon).", "r²SCAN DFPT permittivity and Born charges with their ground state (12 atoms, 24 k-points): 2.4 min on 16 vCPUs (Intel Xeon).", "r²SCAN DFPT permittivity and Born charges with their ground state (12 atoms, 108 k-points, further k-points of its own for the field's response): 3.7 min on 16 vCPUs (Intel Xeon).", "Together these used 13 vCPU-hours."]}}